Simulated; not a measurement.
{"formula": "C2H2Cs2N10", "space_group": "P2_12_12_1", "property": "band gap", "method": {"name": "HSE06, without phonons or spin–orbit coupling, but for the values that name the coupling", "program": "dft", "known_error": "In our tests on crystals other than halides to which it gave 4 to 6 eV, HSE06 missed 14 measured band gaps by 0.4 eV on average, nearly always too narrow, and 28 edges of absorption by as much, either way."}, "notes": ["HSE06's band edges were sought on its k-mesh, at points where the ground state's bands lie at or near their edges, and where its own levels pointed to a narrower gap. So a place that symmetry doesn't fix is usually taken from those bands, and is only rough.", "Coordinates of k are in the reciprocal axes of the conventional cell."], "values": {"band_gap_eV": 5.4, "gap_type": "indirect, but nearly direct", "valence_top_at": "near k = (0.24, 0, 0)", "conduction_bottom_at": "Γ", "least_direct_gap_eV": 5.43, "least_direct_gap_at": "near k = (0.12, 0.04, 0.08)", "band_gap_with_spin_orbit_eV": 5.4}, "structure": {"cell": {"a": 5.99, "b": 8.557, "c": 17.68}, "sites": [["Cs", "4a", 0.093, 0.0759, 0.4633], ["Cs", "4a", 0.1029, 0.7235, 0.6648], ["C", "4a", 0.0626, 0.5692, 0.3883], ["C", "4a", 0.2258, 0.8073, 0.1792], ["N", "4a", 0.0072, 0.5275, 0.315], ["N", "4a", 0.0169, 0.3604, 0.6635], ["N", "4a", 0.0195, 0.8673, 0.1985], ["N", "4a", 0.0519, 0.4739, 0.448], ["N", "4a", 0.0645, 0.7226, 0.8513], ["N", "4a", 0.0945, 0.1112, 0.658], ["N", "4a", 0.1058, 0.5678, 0.5069], ["N", "4a", 0.1186, 0.7157, 0.4073], ["N", "4a", 0.1456, 0.7089, 0.4829], ["N", "4a", 0.2334, 0.3469, 0.6832], ["H", "4a", 0.1136, 0.3051, 0.3222], ["H", "4a", 0.1023, 0.5766, 0.2732]], "relaxed_in": "r²SCAN+rVV10", "starting_structure": "a measured one from the Crystallography Open Database"}, "ground_state": {"method": "r²SCAN+rVV10", "program": "dft", "energy_above_hull_meV_per_atom": 172, "band_gap_eV": 4.33, "magnetic_order": "none"}, "notes_on_the_results": {"notes": ["At their nearest, the two edges' k-points lie 0.26 Å⁻¹ apart.", "Spin–orbit coupling doesn't change the gap in r²SCAN on this structure, and so is taken not to change HSE06's."]}, "run_times": {"this_property": ["HSE06 single point with band energies (64 atoms, 8 k-points, bands at 6 k-points): 64 s on 32 vCPUs (AMD EPYC).", "r²SCAN single point, 2 runs (64 atoms): 11 s (12 k-points) and 28 s (60 k-points) on 16 vCPUs (AMD EPYC).", "r²SCAN single point with band energies, 3 runs (64 atoms, 12 k-points): from 17 s (bands at 6 k-points) to 26 s (bands at 23 k-points) on 16 vCPUs (AMD EPYC), summing to 64 s.", "r²SCAN+SOC single point with band energies (64 atoms, 12 k-points, with a search for the band edges over many further k-points): 5.3 min on 16 vCPUs (AMD EPYC).", "Together these used 2.4 vCPU-hours.", "Of these, the runs added for a study of the band edges with spin–orbit coupling (methods run: r²SCAN, r²SCAN+SOC) used 1.9 vCPU-hours.", "A calculation may also rest on runs that weren't added for it."]}}